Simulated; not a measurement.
{"formula": "ZnNiFe4O8", "space_group": "R3m", "property": "orbital make-up of the electronic states", "method": {"name": "r²SCAN+U (U = 2.4 eV on Ni and 2.5 eV on Fe), with Löwdin's projections of the states", "program": "our DFT code", "known_error": "In our tests on eleven compounds of Cr to Ni, VASP's U, which acts on other orbitals than our DFT code's, gave the d states 1 to 9 points more of the valence edge, in one made the lowest empty state another band's, and moved the d states' centre up by up to 0.4 eV and the anion's p down by up to 0.6 in the five where those were compared, while another choice of orbitals often changes a share by 10 to 60% of itself."}, "notes": ["Our DFT code projects the states on free atoms' orbitals, made orthogonal by Löwdin's method, and our own script averages over energy, so counts and shares are approximate.", "A shell's centre is the mean energy of the middle 80% of its filled states, over all its element's atoms, and its marks are the means around their 10% and 90% points. Its count includes its share of the bonds, so a formally empty shell has one too.", "What a shell has below the lowest energy that is counted, as in the 2s bands of N, O and F, is left out, so its count can be short.", "In our tests against measurement (in arXiv:1505.05245 and arXiv:2007.11150), r²SCAN put the d states of Zn and Cd 1.6 to 3.2 eV too high.", "Energies are from the valence-band top, and states are counted down to −12 eV, or −17 for Zn 3d. A shell may have gaps between its marks, so its centre is a mean and needn't be a level. Weight in a distant band can pull a mark far out, and the centre too.", "The U lowers the filled states of the shell that it acts on and raises the empty ones, so these figures depend on its size.", "The shares of the highest filled and the lowest empty state are means over any states that are degenerate with them. Those within 0.3 eV can differ, since a flatter band nearby can outweigh that state.", "The rest of the states lies in shells that aren't named, such as most elements' outer s, or in no orbital, as between the atoms. Most metals' empty p shells aren't projected on, so their neighbours' counts and shares take in part of that weight.", "The remaining notes are on the crystal's structure and ground state.", "In our tests on oxides, the gap in r²SCAN with a U missed measured ones by 0.5 eV on average, and was about as often too wide as too narrow.", "r²SCAN+U can choose the wrong magnetic order, or give one to a crystal that really has none.", "With a U, an order of the d orbitals can distort a crystal far more than it really does."], "caution": "The crystal's structure or ground state is in some doubt; see the notes after the results.", "structure": {"cell": {"a": 5.955, "c": 14.742}, "sites": [["Zn", "3a", 0, 0, 0], ["Ni", "3a", 0, 0, 0.2526], ["Fe", "3a", 0, 0, 0.6242], ["Fe", "9b", 0.167, 0.833, 0.4586], ["O", "3a", 0, 0, 0.3871], ["O", "3a", 0, 0, 0.8654], ["O", "9b", 0.1532, 0.8468, 0.7109], ["O", "9b", 0.1782, 0.8218, 0.2043]], "relaxed_in": "r²SCAN+U (U = 2.4 eV on Ni and 2.5 eV on Fe)", "starting_structure": "a calculated one from the Materials Project"}, "values": {"filled_shells": {"Zn 3d": {"electrons_per_atom": 9.9, "centre_eV": -4.91, "lower_mark_eV": -5.9, "upper_mark_eV": -2.7}, "Ni 3d": {"electrons_per_atom": 8.1, "centre_eV": -3.38, "lower_mark_eV": -5.7, "upper_mark_eV": -1.2}, "Fe 3d": {"electrons_per_atom": 5.6, "centre_eV": -6.08, "lower_mark_eV": -7.6, "upper_mark_eV": -2.3}, "O 2p": {"electrons_per_atom": 5.2, "centre_eV": -3.32, "lower_mark_eV": -6.3, "upper_mark_eV": -0.9}}, "shares_within_0.3_eV_of_the_valence_band_top_percent": {"O 2p": 69, "Ni 3d": 15, "Fe 3d": 13, "Zn 3d": 1, "the rest": 2}, "shares_within_0.3_eV_of_the_conduction_band_bottom_percent": {"Fe 3d": 95, "O 2p": 3, "the rest": 1}, "shares_of_the_highest_filled_state_percent": {"O 2p": 66, "Ni 3d": 21, "Fe 3d": 11, "Zn 3d": 1, "the rest": 1}, "shares_of_the_lowest_empty_state_percent": {"Fe 3d": 98, "the rest": 1}, "other_spins_edge_below_the_valence_band_top_eV": 0.5, "other_spins_edge_above_the_conduction_band_bottom_eV": 1.44, "top_and_bottom_have_opposite_spins": true}, "ground_state": {"method": "r²SCAN+U", "program": "our DFT code", "energy_above_hull_meV_per_atom": 61, "magnetic_order": "ferrimagnetic"}, "notes_on_the_results": {"notes": ["The remaining notes are on the crystal's structure and ground state.", "The crystal's structure is within 0.1 Å of space group F-43m.", "The crystal's relaxation began in space group F-43m with 14 atoms in the primitive cell, and didn't keep that symmetry.", "Another structure of this formula, one from the Materials Project in space group R3m, lies 54 meV per atom below the crystal.", "In rougher runs, whose k-points may differ, another magnetic order lies only 1.6 meV per Ni or Fe atom above the one that is given, and has a gap in r²SCAN+U that is about 0.4 eV wider.", "The electrons with a U may settle in several states, and this is the lowest that a search found in this cell."]}, "run_times": {"this_property": ["Our DFT code, r²SCAN+U single point with density of states (14 atoms, 5×5×5 k-mesh, 12×12×12 k-mesh for the density of states, spin-polarised): 47 s on 16 vCPUs (AMD EPYC)."]}}